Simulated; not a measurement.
{"formula": "K3Bi2PuSe6", "space_group": "C2/m", "property": "orbital make-up of the electronic states", "method": {"name": "r²SCAN+rVV10, with Löwdin's projections of the states", "program": "our DFT code", "known_error": "In our tests on 61 crystals, our DFT code and VASP agreed within 0.05 eV on a centre and 1 point on a share nine times in ten, but another choice of orbitals often changes a share by 10 to 60% of itself, and typically moves a centre by 0.1 eV, or by 0.3 for an early metal's d and 0.7 for a metal's p."}, "notes": ["Our DFT code projects the states on free atoms' orbitals, made orthogonal by Löwdin's method, and our own script averages over energy, so counts and shares are approximate.", "A shell's centre is the mean energy of the middle 80% of its filled states, over all its element's atoms, and its marks are the means around their 10% and 90% points. Its count includes its share of the bonds, so a formally empty shell has one too.", "Energies are from the valence-band top, and states are counted down to −12 eV, or −17 for K 3p, Bi 6s, Bi 6p, Pu 6d and Se 4p. A shell may have gaps between its marks, so its centre is a mean and needn't be a level. Weight in a distant band can pull a mark far out, and the centre too.", "In reality the 5f states of Pu are much changed by spin–orbit coupling and by correlation, which are left out, so their figures are only a rough guide.", "The shares of the highest filled and the lowest empty state are means over any states that are degenerate with them. Those within 0.3 eV can differ, since a flatter band nearby can outweigh that state.", "The rest of the states lies in shells that aren't named, such as most elements' outer s, or in no orbital, as between the atoms. Most metals' empty p shells aren't projected on, so their neighbours' counts and shares take in part of that weight.", "The d shell of Pu is wide enough to take in part of the neighbours' states, so its weight in the filled states can be too high.", "These states are calculated without spin–orbit coupling, which would split Bi 6p and Se 4p.", "The remaining notes are on the crystal's structure and ground state.", "A partly filled 5f shell has several states in r²SCAN, and a calculation can end in one that is up to 0.1 eV per atom above the lowest, with another gap and another ranking of the magnetic orders.", "r²SCAN puts the filled 5f levels of plutonium too high and the empty ones too low, so the real gap may be much wider than r²SCAN's.", "The ground state's two gaps alone don't show whether spin–orbit coupling has inverted the bands.", "With spin–orbit coupling a gap in r²SCAN+rVV10 is usually too narrow, unless the bands are inverted, so it needn't be nearer the real one than the gap without.", "r²SCAN+rVV10 can choose the wrong magnetic order, or give one to a crystal that really has none."], "caution": "The crystal's structure or ground state is in some doubt; see the notes after the results.", "values": {"filled_shells": {"K 3p": {"electrons_per_atom": 6.0, "centre_eV": -14.01, "lower_mark_eV": -14.2, "upper_mark_eV": -13.7}, "Bi 6s": {"electrons_per_atom": 2.0, "centre_eV": -10.44, "lower_mark_eV": -13.5, "upper_mark_eV": -3.6}, "Bi 6p": {"electrons_per_atom": 2.2, "centre_eV": null, "lower_mark_eV": null, "upper_mark_eV": -2.8}, "Pu 6d": {"electrons_per_atom": 2.0, "centre_eV": null, "lower_mark_eV": null, "upper_mark_eV": -1.5}, "Pu 5f": {"electrons_per_atom": 5.3, "centre_eV": -0.55, "lower_mark_eV": -1.8, "upper_mark_eV": 0.0}, "Se 4p": {"electrons_per_atom": 4.8, "centre_eV": -2.31, "lower_mark_eV": -4.0, "upper_mark_eV": -1.3}}, "shares_within_0.3_eV_of_the_valence_band_top_percent": {"Pu 5f": 91, "Se 4p": 7, "Bi 6p": 1, "the rest": 1}, "shares_within_0.3_eV_of_the_conduction_band_bottom_percent": {"Pu 5f": 87, "Se 4p": 9, "Bi 6p": 1, "the rest": 2}, "shares_of_the_highest_filled_state_percent": {"Pu 5f": 99, "Se 4p": 1}, "shares_of_the_lowest_empty_state_percent": {"Pu 5f": 86, "Se 4p": 9, "Bi 6p": 3, "the rest": 2}, "other_spins_edge_below_the_valence_band_top_eV": 0.92, "other_spins_edge_above_the_conduction_band_bottom_eV": 0.44, "top_and_bottom_have_opposite_spins": false}, "structure": {"cell": {"a": 7.415, "b": 12.823, "c": 7.973, "beta": 108.12}, "sites": [["K", "2a", 0, 0, 0], ["K", "4g", 0, 0.3314, 0], ["Bi", "4h", 0, 0.1665, 0.5], ["Pu", "2d", 0, 0.5, 0.5], ["Se", "4i", 0.239, 0, 0.7158], ["Se", "8j", 0.2371, 0.3342, 0.7131]], "relaxed_in": "r²SCAN+rVV10", "starting_structure": "a calculated one from the Alexandria database"}, "ground_state": {"method": "r²SCAN+rVV10", "program": "our DFT code", "energy_above_hull_meV_per_atom": 0, "magnetic_order": "ferromagnetic", "kind_of_order_is_decided_in_this_method": false}, "notes_on_the_results": {"notes": ["Part of Bi 6p lies far down, among the s bands, which pull its lower mark down to −10.3 eV, and can pull its centre too, which comes out at −4.14 eV, so neither is given as a value.", "Part of Pu 6d lies far down, among the s bands, which pull its lower mark down to −12.9 eV, and can pull its centre too, which comes out at −4.72 eV, so neither is given as a value.", "The highest energy at which K 3p holds most of the states is −13.80 eV, with no empty range between that and the next filled states.", "The remaining notes are on the crystal's structure and ground state.", "The ground state's moments on plutonium are the spins alone, without the orbital moments that spin–orbit coupling brings. The real moments on plutonium, and their order, may be quite different, or they may vanish.", "The magnetic order is undecided, since the states that were compared may fill their orbitals differently."]}, "run_times": {"this_property": ["Our DFT code, r²SCAN+rVV10 single point with density of states (12 atoms, 4×4×4 k-mesh, 648-point k-mesh for the density of states, spin-polarised): 2.8 min on 16 vCPUs (Intel Xeon)."]}}